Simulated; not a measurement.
{"formula": "Sb2Se3", "space_group": "Pnma", "property": "lattice thermal conductivity", "of": {"temperature_K": 300}, "method": {"name": "the phonons' Boltzmann equation with three-phonon, four-phonon and isotope scattering, and wave-like tunnelling between branches, on forces from r²SCAN+rVV10", "program": "The DFT code, phono3py 4.13 and FourPhonon 1.3, with our own scripts for the force constants", "known_error": "Our test against measurement left out runs that failed such a check."}, "notes": ["Wavevectors q are in the reciprocal axes of the conventional cell.", "The values leave out spin–orbit coupling.", "The remaining notes are on the crystal's structure and ground state.", "Without spin–orbit coupling, a narrow gap in r²SCAN+rVV10 of a compound of Sb, Te, Hg or Tl can be too wide as well as too narrow."], "caution": "Some of these results are doubtful; see the notes after them.", "values": {"conductivity_W_per_m_K": null}, "structure": {"cell": {"a": 12.011, "b": 3.989, "c": 11.603}, "sites": [["Sb", "4c", 0.0302, 0.25, 0.1709], ["Sb", "4c", 0.3552, 0.25, 0.9615], ["Se", "4c", 0.0531, 0.25, 0.6287], ["Se", "4c", 0.2104, 0.25, 0.306], ["Se", "4c", 0.3721, 0.25, 0.5542]], "relaxed_in": "r²SCAN+rVV10", "starting_structure": "a measured one from the Crystallography Open Database"}, "ground_state": {"method": "r²SCAN+rVV10", "program": "dft", "energy_above_hull_meV_per_atom": 0, "magnetic_order": "none"}, "notes_on_the_results": {"notes": ["The conductivity isn't settled, since much of the heat would pass by tunnelling between modes, which this method overestimates in a crystal of weakly bound layers, chains or molecules.", "The solution itself came to 0.98 W/(m K), as a mean over directions. That and the figures below may be far off, and count as no values. The force constants were fitted to the forces in 70 randomly displaced supercells, with Born charges found by perturbation theory with r²SCAN.", "By direction, the solution came to 0.44 W/(m K) along a, 1.79 along b and 0.72 along c. Across weak bonds the value is the least sure: in three layered crystals, other random supercells moved it by 11 to 24%, and the ratio of the best direction to the worst by up to 37%. The middle principal value, 0.72, may be too high, since 28% of it is tunnelling between modes, which this method overestimates across weakly bound chains or molecules.", "The heat capacity is 1.44 MJ/(m³ K). In displacements as large as classical thermal motion's, the cubic forces are 19% of the harmonic ones. The strongest bonds set that figure, which says little of a loosely held atom. Over all the modes, most of which carry little heat, the phonons' widths are on average 5.1% of their frequencies. Four-phonon collisions make 10% of the scattering of those that carry the heat.", "Half of the heat is carried by phonons below 26 cm⁻¹, and nine tenths below 87, in a spectrum that reaches 227. Half is carried by free paths of over 14 nm, in modes that hold 0.98% of the heat capacity. Half is carried by phonons that are faster than 1.5 km/s, and half by those that live longer than 9.0 ps. These medians follow whichever modes still carry the heat, so more scattering can raise them. Those figures are of the mean over directions. In the worst one, half of the heat is carried by modes that hold 0.06% of the heat capacity, and the carriers' velocities have a median component that way of 1.2 km/s, and their lifetimes a median of 27 ps. In the best, those are 1.5%, 1.4 km/s and 5.4 ps.", "By frequency, in steps of 20 cm⁻¹ from zero, the shares of the heat are 32, 36, 11, 9, 5, 2 and 1%, with 4% above 140. By branch, counted from the lowest at each wavevector, the first 6 carry 19, 20, 17, 8, 5 and 3%, and the other 54 together 29%.", "These are the 8 modes with the largest shares of the heat on this mesh of 325 wavevectors, each with its number of equivalent wavevectors, its frequency, speed and lifetime, and their joint share: branch 3 at q = (0, 1/13, 0), ×2, 23 cm⁻¹, 3.5 km/s, 29 ps, 4.4%; branch 3 at q = (1/5, 1/13, 0), ×4, 25 cm⁻¹, 3.2 km/s, 19 ps, 3.8%; branch 3 at q = (1/5, 0, 0), ×2, 13 cm⁻¹, 2.2 km/s, 66 ps, 3.4%; branch 2 at q = (0, 0, 1/5), ×2, 12 cm⁻¹, 1.9 km/s, 61 ps, 2.2%; branch 2 at q = (1/5, 0, 0), ×2, 9 cm⁻¹, 1.6 km/s, 85 ps, 2.1%; branch 2 at q = (1/5, 0, 1/5), ×4, 13 cm⁻¹, 1.7 km/s, 41 ps, 2.1%; branch 2 at q = (1/5, 1/13, 1/5), ×8, 17 cm⁻¹, 1.7 km/s, 22 ps, 2.0%; branch 1 at q = (0, 0, 1/5), ×2, 10 cm⁻¹, 1.7 km/s, 57 ps, 1.8%. The modes nearest Γ also stand for the longer waves that the mesh misses, so their shares, and those of the lowest frequencies, depend on the mesh.", "It would be 10% higher without four-phonon scattering, the same with one isotope of each element, and 2% lower by relaxation times, which treat every collision as resisting the flow. Tunnelling between modes gives 20% of it, or 0.20 W/(m K), which is left out of the shares of the heat above. Tunnelling isn't calculated again for any figure in grains, with one isotope or without four-phonon scattering. Our own correction for the longest sound waves, which phono3py's mesh samples poorly, gives 11% of the conductivity. In grains of 100 nm, whose walls scatter every phonon, it is 0.81 W/(m K), or 83% as much.", "At 300 K its phonons are strongly damped. Heat then also shifts their frequencies, which is left out, and can change the value by a third or more.", "A separate calculation of its harmonic spectrum, by frozen waves, found no imaginary mode at its own wavevectors."]}, "run_times": {"this_property": ["Drawing of randomly displaced supercells: 1 s on 4 vCPUs (AMD EPYC).", "r²SCAN+rVV10 single point, 74 runs: from 14 s (60 atoms, 4 k-points) to 54 s (100 atoms, 2×2×2 k-mesh) on 16 vCPUs (AMD EPYC), summing to 41 min.", "r²SCAN DFPT permittivity and Born charges with their ground state (20 atoms, 40 k-points, 240-point k-mesh for the density and further k-points of its own for the field's response): 6.2 min on 16 vCPUs (AMD EPYC).", "phono3py and FourPhonon, phonon Boltzmann transport with three-phonon scattering and randomly sampled four-phonon processes, after a fit of force constants to given forces (20 atoms, 325 three-phonon q-points): 4.2 min on 16 vCPUs (AMD EPYC).", "Together these used 14 vCPU-hours."]}}